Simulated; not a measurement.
{"formula": "La2YHfAs4", "space_group": "P2/m", "property": "Bader charges", "method": {"name": "r²SCAN+rVV10, with Bader's analysis of the density", "program": "our DFT code", "known_error": "In our tests on over 100 crystals, our DFT code's and VASP's mean charges of an element differed by 0.01 e in the median, and by about 0.3 e at most, in perchlorates, where our DFT code's match a calculation with all the electrons."}, "notes": ["A Bader charge is not an oxidation state: in a salt it's usually smaller, and in an alloy it also counts how the atoms share the space.", "Our own script averages the atoms' charges, and gives any maximum of the density on a bond between two like atoms of a non-metal or metalloid to those atoms.", "Electrons between the atoms, as in an electride, count as an atom's unless the density has a maximum there.", "The values leave out spin–orbit coupling."], "structure": {"cell": {"a": 7.157, "b": 4.124, "c": 7.212, "beta": 109.13}, "sites": [["La", "1a", 0, 0, 0], ["La", "1e", 0.5, 0.5, 0], ["Y", "1f", 0, 0.5, 0.5], ["Hf", "1g", 0.5, 0, 0.5], ["As", "2m", 0.2531, 0, 0.7279], ["As", "2n", 0.2687, 0.5, 0.2779]], "relaxed_in": "r²SCAN+rVV10", "starting_structure": "a calculated one from the Alexandria database"}, "values": {"mean_charges_e": {"La": 1.59, "Y": 1.78, "Hf": 1.84, "As": -1.7}, "mean_basin_volumes_Å3": {"La": 22.3, "Y": 15.4, "Hf": 15.3, "As": 31.4}}, "ground_state": {"method": "r²SCAN+rVV10", "program": "our DFT code", "energy_above_hull_meV_per_atom": 20, "magnetic_order": "none"}, "run_times": {"this_property": ["Our DFT code, r²SCAN+rVV10 single point with Bader charges (8 atoms, 420 k-points): 19 s on 16 vCPUs (AMD EPYC)."]}}